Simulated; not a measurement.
{"formula": "La6AuS5", "space_group": "C2/m", "property": "optical response and colour of a metal", "method": {"name": "r²SCAN+rVV10", "program": "dft", "known_error": "In our tests on 21 metals, its reflectance near 633 nm missed the measured one by 4 percentage points in the median, but by 19 to 28 in copper, TiN and AuAl₂, and in an earlier test by 38 in VN."}, "notes": ["The spectrum is that of independent particles, without local fields or spin–orbit coupling. The free electrons' damping isn't calculated, but taken as 0.1 eV. The transitions between bands are smeared by 0.1 eV, and their lifetimes, which would smooth peaks and dips, are left out.", "A reflectance is a flat surface's at normal incidence, and the colour is that of its mirror reflection in daylight. They and ε are means over polarisations. The film is free-standing and has that mean ε, and the sunlight is AM1.5G. The sphere is far smaller than the wavelength, and a value for a range is a mean over photon energy. The dip is the lowest clear local minimum from 390 to 750 nm, and its place is only rough.", "r²SCAN+rVV10 misplaces the f levels of La, so the transitions from or to them are unreliable.", "The lowest plasmon is taken as the first energy at which ε₁ rises through zero with an ε₂ under 2, or under 5 if that zero is sharp. The strongest peak of energy loss can lie far higher. Over 8 eV ε₁ often grazes zero, so the plasmon can be many eV wide, and another zero could have counted. Its energy hasn't been tested against measurement."], "structure": {"cell": {"a": 7.264, "b": 12.578, "c": 7.247, "beta": 109.46}, "sites": [["La", "4i", 0.2564, 0, 0.745], ["La", "8j", 0.2443, 0.3289, 0.7453], ["Au", "2a", 0, 0, 0], ["S", "2d", 0, 0.5, 0.5], ["S", "4g", 0, 0.3337, 0], ["S", "4h", 0, 0.1651, 0.5]], "relaxed_in": "r²SCAN+rVV10", "starting_structure": "a calculated one from the Alexandria database"}, "values": {"unscreened_plasma_energy_of_free_electrons_eV": 2.27, "least_unscreened_plasma_energy_over_polarisations_eV": 1.96, "polarisation_of_plasmon_and_onset": "in the direction in which the crystal conducts best", "lowest_plasmon_eV": 11.84, "interband_onset_eV": null, "reflectance_percent": {"450 nm": 15, "550 nm": 35, "633 nm": 57, "650 nm": 60}, "permittivity_at_633_nm": {"ε1": -4.2, "ε2": 4.2}, "dip_in_reflectance": {"wavelength_nm": 480, "reflectance_percent": 14}, "interband_ε2": {"0.5 eV": 51, "0.75 eV": 47, "1 eV": 39, "1.25 eV": 24, "1.5 eV": 10, "2 eV": 3.9, "3 eV": 4.2, "5 eV": 4.7}, "plasmonic_quality_−ε1/ε2_at_633_nm": 0.99, "colour_CIELAB": {"L*": 67, "a*": 17, "b*": 35, "C*": 39}, "sunlight_absorbed_by_an_opaque_piece_percent": 46, "daylight_through_a_10_nm_film_percent": 72, "width_of_hyperbolic_range_eV": 0.0, "absorption_of_a_small_sphere_in_water_um2_per_um3": {"400 to 700 nm": 33, "700 to 1350 nm": 7.5}, "mean_interband_ε2_from_800_to_2500_nm": 34}, "ground_state": {"method": "r²SCAN+rVV10", "program": "dft", "energy_above_hull_meV_per_atom": 29, "magnetic_order": "none"}, "notes_on_the_results": {"notes": ["The free electrons' plasma energy is 2.27 eV (2.5 at 52° from c, 2.3 at 32° from a and 2.0 along b). The plasmon is given for light polarised in the direction in which the crystal conducts best. That polarisation's ε₁ first rises through zero at 0.38 eV, but with an ε₂ of 50 that is too damped to count as a plasmon. The lowest zero that is sharp, or has little loss, is the plasmon at 11.84 eV.", "Up to 8 eV, the mean ε₂ of the transitions between bands has local peaks of 4.6 at 3.2 eV and 8.8 at 5.7 eV. For light polarised in the direction in which the crystal conducts best, the ε₂ of the transitions between bands is already over 1 at 0.3 eV, the lowest energy that is looked at, so no onset is given. A clear window, in which it stays under 1 just above the plasmon, is looked for only where the plasmon lies under 5 eV.", "At 633 nm, depending on the polarisation, the reflectance runs from 54 to 60%, a contrast of 6 points.", "Between 0.5 and 5 eV, a small sphere of it in water absorbs with its most prominent peak at 2.11 eV, where its cross-section for each volume is 61 μm² per μm³ and ε is −2.4 + 3.2i for the polarisation that absorbs most. The sphere's plasmon needs ε₁ near −3.5 and a small ε₂.", "From 0.77 eV to 0.88 eV, ε₁ is negative for one polarisation and positive for another, and that is the widest of several such stretches. But to count as hyperbolic it has to be larger in size than ε₂ in both, and no such range is 0.05 eV wide. Within that stretch it comes nearest at 0.82 eV, where ε is −5.2 + 52i along b and 4.1 + 48i nearly perpendicular to the ab plane."]}, "run_times": {"this_property": ["r²SCAN+rVV10 single point with independent-particle optics (12 atoms, 6×6×6 k-mesh, 216 bands, k·p interpolation between the k-points): 87 s on 16 vCPUs (AMD EPYC)."]}}